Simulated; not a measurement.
{"formula": "K3(S2O7)(HSO4)", "space_group": "P2_1/c", "property": "band gap", "method": {"name": "HSE06, without phonons or spin–orbit coupling, but for the values that name the coupling", "program": "dft"}, "notes": ["Coordinates of k are in the reciprocal axes of the conventional cell."], "structure": {"cell": {"a": 13.286, "b": 8.186, "c": 9.678, "beta": 96.91}, "sites": [["K", "4e", 0.0609, 0.0782, 0.2685], ["K", "4e", 0.3124, 0.1147, 0.6485], ["K", "4e", 0.3305, 0.6401, 0.7904], ["H", "4e", 0.4948, 0.0896, 0.0995], ["S", "4e", 0.1019, 0.7289, 0.0112], ["S", "4e", 0.2087, 0.029, 0.947], ["S", "4e", 0.4883, 0.2493, 0.9193], ["O", "4e", 0.0012, 0.6799, 0.9516], ["O", "4e", 0.1088, 0.5931, 0.432], ["O", "4e", 0.1119, 0.7332, 0.6585], ["O", "4e", 0.1708, 0.158, 0.8528], ["O", "4e", 0.1827, 0.6265, 0.971], ["O", "4e", 0.2243, 0.075, 0.0931], ["O", "4e", 0.2908, 0.5644, 0.401], ["O", "4e", 0.3922, 0.1701, 0.3758], ["O", "4e", 0.4235, 0.6481, 0.0884], ["O", "4e", 0.4863, 0.2097, 0.0791], ["O", "4e", 0.4971, 0.0918, 0.8488]], "relaxed_in": "r²SCAN", "starting_structure": "a calculated one from the Materials Project"}, "values": {"band_gap_eV": 7.33, "gap_type": "direct", "valence_top_at": "Γ", "conduction_bottom_at": "Γ", "least_direct_gap_eV": 7.33, "band_gap_with_spin_orbit_eV": 7.33}, "ground_state": {"method": "r²SCAN", "program": "dft", "energy_above_hull_meV_per_atom": 1, "band_gap_eV": 6.14, "magnetic_order": "none"}, "notes_on_the_results": {"notes": ["The valence bands are as high at the zone-boundary point k = (0.5, 0, 0), to within 0.01 eV.", "Spin–orbit coupling doesn't change the gap in r²SCAN on this structure, and so is taken not to change HSE06's."], "on_the_method": {"known_error": "In our tests on 19 crystals other than halides to which it gave over 6 eV, HSE06 missed the measured gap, mostly an edge of absorption, by 0.65 eV on average, and was usually too narrow."}}, "run_times": {"this_property": ["HSE06 single point with band energies (72 atoms, 9 k-points, bands at 7 k-points): 2.5 min on 32 vCPUs (Intel Xeon).", "r²SCAN+SOC single point with band energies (72 atoms, 12 k-points, with a search for the band edges over many further k-points): 63 s on 16 vCPUs (AMD EPYC).", "Together these used 96 vCPU-minutes.", "Of these, the runs added for a study of the band edges with spin–orbit coupling (methods run: r²SCAN+SOC) used 17 vCPU-minutes.", "A calculation may also rest on runs that weren't added for it."]}}